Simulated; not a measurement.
{"material": "amorphous Hf₀.₈Zr₀.₂O₂ on monolayer MoTe₂", "family": "amorphous insulators on monolayer channels", "design": {"channel": "MoTe2", "host": "Hf", "guest": "Zr", "share": 0.2, "nitrogen": 0}, "what": "one periodic stack of amorphous Hf₀.₈Zr₀.₂O₂ and monolayer MoTe₂, with two interfaces", "formula": "Hf36Mo12Zr9H8O94Te24", "method": "A stack is periodic, with one perfect trigonal prismatic sheet of 12 formula units between the two faces of a film of the insulator. The film was melted and quenched alone by the learned potential PET-MAD, with every mass set to 25 u, and four hydrogens on each face, which extra anions balance (two H₂O in an oxide). Restraints kept it within 21 Å, the anions apart, and each hydrogen on an anion near its face. That potential, with D3's dispersion, laid the sheet on the film and set the stack's height. Then r²SCAN+rVV10 relaxed its atoms for up to about eight steps at Γ, and r²SCAN at one other k-point lined up the sheet and the film's middle by the potentials at their atoms. The insulator's edges are medians over 6 cells of the glass alone, which PET-MAD quenched and r²SCAN relaxed. They are from PBE0 with 1/ε∞ of exact exchange, in one snapshot of PET-MAD's zero-point and 300 K vibrations. The sheet is cut from the 2H crystal, as r²SCAN+rVV10 relaxes that. Its edges are the free sheet's in HSE06, each moved as spin–orbit coupling moves r²SCAN's. The code is our DFT code, but for the crystal, the spin–orbit shifts and the glass's ε∞, which are VASP's.", "check_against_measurements": {"summary": "This method failed its check, against 20 barriers for holes by photoemission on MoS₂ and WS₂ of one or more layers. A change of insulator was 1.31 eV off (root mean square), where 0.5 was allowed and predicting no change gives 1.28. The values were 1.0 eV off, and the worst, one each of TiO₂ and ZnO, 2.5 eV. Three changes of channel on silica were 0.95 eV off, against 0.57. Six conduction edges by internal photoemission were from 0.4 eV too low to 1.4 eV too high. These figures are from before hydrogen was tethered to the anions in the melt. The channel's gap, which the barrier for electrons subtracts, is unchecked, as are the density, the permittivity and the bonds.", "properties": {}}, "caveats": ["The barriers rest on the dipoles of the film's faces, which the potential and the assumed amount of hydrogen set, and the standard errors leave that out. The potential feels no long-range field, and nothing keeps a film unpolarised. So a stack's barriers are for the film's middle, between faces whose own can differ by 2 eV. An insulator that is grown on a sheet may meet it quite differently, and its screening of the sheet's gap isn't included.", "A stack has a gap if r²SCAN gives it over 0.3 eV at its one k-point. The others are averaged in, and the mean is unsound if they are the majority.", "By our own rule, a cell is partly crystallised if its cations' strongest Bragg peak is over half a perfect crystal's. Glassy ones have 0.15 to 0.4 of it, and some lie between.", "The hybrid's gaps of these glasses can miss those of real films by about 2 eV either way. Silica's is 9.9 eV against a measured 8.9 (Afanas'ev and Stesmans, 2000).", "The quick quench leaves defects in some films, such as molecules of water, or silicon with under four anions."], "this_stack": {"electron_barrier_ev": 2.063, "hole_barrier_ev": 2.631, "r2scan_gap_at_one_k_point_ev": 1.511}, "mean_of_all_stacks": {"electron_barrier_ev": 1.819, "hole_barrier_ev": 2.875, "percent_with_a_gap": 100.0}, "partly_crystallised": false, "strongest_bragg_peak_of_the_cations": 0.316, "closest_pair_across_without_hydrogen": {"atoms": "Te–O", "angstrom": 3.14}, "hydrogens_on_no_anion": 0, "quench_ps": 13.8, "structure_from_learned_potential": {"lattice_angstrom": [[12.271, 0.0, 0.0], [-6.135, 10.627, 0.0], [0.0, 0.0, 24.629]], "sites_fractional": [["Mo", 0.1537, 0.6677, 0.0755], ["Te", 0.8235, 0.3372, 0.0045], ["Te", 0.8214, 0.3363, 0.1504], ["Mo", 0.3223, 0.0046, 0.0749], ["Te", 0.9871, 0.6691, 0.0038], ["Te", 0.9901, 0.6691, 0.1502], ["Mo", 0.1554, 0.1699, 0.0779], ["Te", 0.8225, 0.836, 0.0047], ["Te", 0.8227, 0.8361, 0.1502], ["Mo", 0.3215, 0.5029, 0.0761], ["Te", 0.9895, 0.1699, 0.0048], ["Te", 0.9888, 0.1692, 0.1511], ["Mo", 0.4906, 0.8362, 0.0744], ["Te", 0.1539, 0.5008, 0.0034], ["Te", 0.1566, 0.5043, 0.1498], ["Mo", 0.4894, 0.3379, 0.0761], ["Te", 0.1528, 0.0027, 0.0047], ["Te", 0.1568, 0.0025, 0.1496], ["Mo", 0.6553, 0.6695, 0.0775], ["Te", 0.3209, 0.335, 0.0039], ["Te", 0.3232, 0.3376, 0.1494], ["Mo", 0.8232, 0.0034, 0.0773], ["Te", 0.4897, 0.6678, 0.0031], ["Te", 0.4872, 0.6699, 0.1488], ["Mo", 0.6559, 0.17, 0.0762], ["Te", 0.3213, 0.8359, 0.0022], ["Te", 0.3233, 0.8363, 0.1448], ["Mo", 0.8221, 0.5033, 0.0775], ["Te", 0.4897, 0.1709, 0.0027], ["Te", 0.4879, 0.1708, 0.1478], ["Mo", 0.9889, 0.8354, 0.0776], ["Te", 0.6567, 0.5041, 0.0041], ["Te", 0.6548, 0.5029, 0.1504], ["Mo", 0.9891, 0.3364, 0.0778], ["Te", 0.6585, 0.0045, 0.0032], ["Te", 0.6543, 0.002, 0.1488], ["Hf", 0.8779, 0.769, 0.7261], ["O", 0.5545, 0.0891, 0.2684], ["O", 0.6478, 0.6896, 0.2492], ["O", 0.3884, 0.6282, 0.3056], ["O", 0.0273, 0.9929, 0.451], ["Hf", 0.2468, 0.0407, 0.6739], ["Hf", 0.3141, 0.5689, 0.6729], ["O", 0.7979, 0.1804, 0.4915], ["Zr", 0.4929, 0.2134, 0.5915], ["Hf", 0.0297, 0.634, 0.5249], ["Zr", 0.0563, 0.9454, 0.3711], ["O", 0.8653, 0.6377, 0.5219], ["O", 0.4232, 0.3297, 0.5708], ["Hf", 0.5377, 0.2291, 0.7251], ["O", 0.3131, 0.0924, 0.2771], ["O", 0.742, 0.5173, 0.4269], ["O", 0.6125, 0.5205, 0.6327], ["Hf", 0.0283, 0.7792, 0.6262], ["O", 0.8173, 0.886, 0.6953], ["O", 0.457, 0.2192, 0.3516], ["Zr", 0.2838, 0.5611, 0.5157], ["O", 0.2536, 0.3358, 0.3728], ["O", 0.5506, 0.9863, 0.5017], ["O", 0.4025, 0.0035, 0.5969], ["O", 0.0103, 0.5934, 0.3431], ["Hf", 0.6333, 0.3493, 0.379], ["O", 0.6449, 0.7408, 0.5787], ["O", 0.8076, 0.0077, 0.6115], ["O", 0.5713, 0.8246, 0.439], ["O", 0.782, 0.4363, 0.3278], ["O", 0.8583, 0.8493, 0.3684], ["O", 0.3755, 0.4973, 0.7473], ["O", 0.3792, 0.6094, 0.5951], ["O", 0.4033, 0.0369, 0.717], ["O", 0.0153, 0.2062, 0.4817], ["O", 0.997, 0.6915, 0.7073], ["Hf", 0.3782, 0.1648, 0.4448], ["O", 0.3664, 0.7699, 0.6965], ["O", 0.1872, 0.5614, 0.7494], ["O", 0.1072, 0.4386, 0.3193], ["Hf", 0.7975, 0.8283, 0.2884], ["O", 0.1336, 0.8181, 0.5542], ["O", 0.8609, 0.3675, 0.6637], ["Zr", 0.549, 0.8152, 0.5262], ["Hf", 0.6974, 0.0779, 0.3146], ["O", 0.9772, 0.8642, 0.7902], ["Hf", 0.9841, 0.3566, 0.4848], ["O", 0.1633, 0.1752, 0.6743], ["O", 0.6444, 0.7878, 0.3424], ["O", 0.6702, 0.2004, 0.3618], ["Hf", 0.3705, 0.9405, 0.5205], ["O", 0.7106, 0.6394, 0.7489], ["O", 0.2472, 0.9716, 0.4766], ["Hf", 0.3073, 0.2487, 0.3131], ["O", 0.9575, 0.8723, 0.5628], ["Hf", 0.883, 0.1076, 0.543], ["Hf", 0.5717, 0.5523, 0.4387], ["O", 0.8938, 0.4538, 0.5006], ["O", 0.6673, 0.4133, 0.7045], ["Zr", 0.7775, 0.4936, 0.6412], ["O", 0.4575, 0.1465, 0.5146], ["O", 0.7735, 0.9286, 0.5047], ["O", 0.9683, 0.5824, 0.606], ["O", 0.1654, 0.288, 0.7871], ["Hf", 0.9873, 0.1331, 0.2921], ["O", 0.4735, 0.6128, 0.5003], ["O", 0.601, 0.1739, 0.6533], ["Hf", 0.1777, 0.7158, 0.7196], ["Hf", 0.0275, 0.4352, 0.6226], ["Hf", 0.9309, 0.3953, 0.3353], ["O", 0.4482, 0.049, 0.4162], ["O", 0.6785, 0.3676, 0.5788], ["O", 0.8739, 0.2278, 0.2951], ["Hf", 0.1366, 0.2039, 0.4303], ["Hf", 0.4065, 0.0282, 0.334], ["O", 0.0062, 0.1177, 0.3697], ["O", 0.9997, 0.7664, 0.3983], ["O", 0.0414, 0.9291, 0.6727], ["O", 0.7939, 0.9957, 0.2777], ["Zr", 0.4604, 0.9436, 0.6653], ["Hf", 0.2365, 0.2696, 0.5994], ["O", 0.4911, 0.3596, 0.4371], ["O", 0.4336, 0.4048, 0.2797], ["O", 0.1633, 0.2231, 0.2684], ["Zr", 0.8506, 0.624, 0.3543], ["O", 0.2895, 0.6889, 0.3826], ["O", 0.2274, 0.1188, 0.385], ["Hf", 0.5581, 0.5171, 0.7104], ["O", 0.2724, 0.4033, 0.5439], ["O", 0.178, 0.4532, 0.4468], ["Hf", 0.6512, 0.1181, 0.4424], ["Zr", 0.7621, 0.8972, 0.4202], ["O", 0.5328, 0.6706, 0.6826], ["O", 0.1578, 0.391, 0.6445], ["Hf", 0.252, 0.5012, 0.3665], ["Hf", 0.1238, 0.9934, 0.5234], ["O", 0.5115, 0.9337, 0.3384], ["O", 0.6274, 0.539, 0.5212], ["Hf", 0.786, 0.7475, 0.5332], ["O", 0.2328, 0.0852, 0.591], ["O", 0.0449, 0.1288, 0.5814], ["Hf", 0.7596, 0.1832, 0.6944], ["O", 0.7377, 0.0432, 0.3915], ["O", 0.9438, 0.2871, 0.5689], ["Zr", 0.1577, 0.9485, 0.8043], ["O", 0.6348, 0.9827, 0.6939], ["O", 0.2154, 0.0122, 0.8782], ["O", 0.3599, 0.7633, 0.5172], ["O", 0.3161, 0.8561, 0.2724], ["Hf", 0.5269, 0.581, 0.3034], ["O", 0.8668, 0.709, 0.2873], ["O", 0.4501, 0.5779, 0.3917], ["O", 0.6576, 0.2864, 0.453], ["Hf", 0.654, 0.843, 0.6536], ["O", 0.6782, 0.2096, 0.7559], ["Hf", 0.4879, 0.52, 0.5785], ["O", 0.1057, 0.5147, 0.543], ["O", 0.2021, 0.8224, 0.7851], ["O", 0.4063, 0.2151, 0.6636], ["Hf", 0.2829, 0.2904, 0.7332], ["O", 0.9273, 0.3491, 0.4085], ["O", 0.2397, 0.1802, 0.4891], ["O", 0.2084, 0.8591, 0.6629], ["O", 0.6346, 0.5423, 0.3546], ["O", 0.4618, 0.34, 0.756], ["O", 0.8392, 0.6886, 0.6406], ["O", 0.1328, 0.6778, 0.4604], ["O", 0.1671, 0.602, 0.6527], ["O", 0.2367, 0.0982, 0.7533], ["O", 0.5408, 0.8783, 0.6021], ["O", 0.3681, 0.417, 0.6584], ["O", 0.2218, 0.9075, 0.356], ["O", 0.7273, 0.7269, 0.455], ["Hf", 0.9613, 0.0537, 0.6607], ["O", 0.9987, 0.9714, 0.2901], ["O", 0.9133, 0.1615, 0.7011], ["Hf", 0.7288, 0.4454, 0.5023], ["Hf", 0.4788, 0.7688, 0.3685], ["Hf", 0.1463, 0.7305, 0.3862], ["H", 0.3675, 0.8808, 0.2397], ["H", 0.3155, 0.7797, 0.2833], ["H", 0.2443, 0.033, 0.2548], ["H", 0.5698, 0.159, 0.2454], ["H", 0.2219, 0.0818, 0.8984], ["H", 0.1851, 0.5291, 0.785], ["H", 0.0763, 0.2464, 0.78], ["H", 0.3706, 0.5247, 0.7833]]}, "structure_after_r2scan": {"lattice_angstrom": [[12.271, 0.0, 0.0], [-6.135, 10.627, 0.0], [0.0, 0.0, 24.629]], "sites_fractional": [["Mo", 0.1333, 0.685, 0.0772], ["Te", 0.807, 0.3589, 0.0069], ["Te", 0.8055, 0.3587, 0.1503], ["Mo", 0.3079, 0.0318, 0.0767], ["Te", 0.9727, 0.6905, 0.0031], ["Te", 0.9744, 0.6906, 0.1528], ["Mo", 0.1364, 0.1902, 0.0789], ["Te", 0.8073, 0.8579, 0.0072], ["Te", 0.809, 0.8572, 0.1492], ["Mo", 0.3062, 0.5285, 0.0776], ["Te", 0.9729, 0.1922, 0.005], ["Te", 0.9729, 0.191, 0.1531], ["Mo", 0.4791, 0.8581, 0.0765], ["Te", 0.1381, 0.5223, 0.0042], ["Te", 0.1403, 0.5248, 0.1522], ["Mo", 0.4773, 0.3597, 0.0772], ["Te", 0.1384, 0.027, 0.0051], ["Te", 0.1412, 0.0251, 0.1512], ["Mo", 0.6361, 0.6877, 0.0786], ["Te", 0.3058, 0.3581, 0.0061], ["Te", 0.3082, 0.3603, 0.1497], ["Mo", 0.8077, 0.0285, 0.0786], ["Te", 0.4738, 0.6903, 0.0037], ["Te", 0.4724, 0.6917, 0.1516], ["Mo", 0.6373, 0.1875, 0.0778], ["Te", 0.306, 0.8579, 0.0058], ["Te", 0.3071, 0.8593, 0.1448], ["Mo", 0.8074, 0.5296, 0.0782], ["Te", 0.4756, 0.1937, 0.0034], ["Te", 0.474, 0.1938, 0.1507], ["Mo", 0.9785, 0.8561, 0.078], ["Te", 0.6411, 0.5265, 0.0042], ["Te", 0.6394, 0.5241, 0.152], ["Mo", 0.9755, 0.3575, 0.0791], ["Te", 0.6427, 0.0256, 0.0037], ["Te", 0.6398, 0.0231, 0.1512], ["Hf", 0.8845, 0.7624, 0.7257], ["O", 0.5595, 0.0896, 0.2707], ["O", 0.6489, 0.6928, 0.2496], ["O", 0.3917, 0.626, 0.3062], ["O", 0.0304, 0.9879, 0.4507], ["Hf", 0.2537, 0.0324, 0.6718], ["Hf", 0.3179, 0.5633, 0.6717], ["O", 0.7975, 0.1724, 0.4925], ["Zr", 0.5013, 0.2075, 0.5912], ["Hf", 0.0353, 0.6279, 0.5231], ["Zr", 0.0633, 0.9483, 0.3706], ["O", 0.8724, 0.6336, 0.5203], ["O", 0.432, 0.3241, 0.5687], ["Hf", 0.5444, 0.2238, 0.7249], ["O", 0.3078, 0.0826, 0.277], ["O", 0.7463, 0.5107, 0.4261], ["O", 0.6192, 0.5143, 0.6325], ["Hf", 0.0349, 0.77, 0.626], ["O", 0.8238, 0.8789, 0.6941], ["O", 0.4651, 0.2193, 0.3471], ["Zr", 0.2882, 0.5527, 0.5146], ["O", 0.2657, 0.3385, 0.3704], ["O", 0.545, 0.976, 0.5023], ["O", 0.4047, 0.9972, 0.5999], ["O", 0.0138, 0.5907, 0.3395], ["Hf", 0.6373, 0.3422, 0.3789], ["O", 0.6488, 0.7346, 0.5784], ["O", 0.8128, 0.0015, 0.6109], ["O", 0.5747, 0.8206, 0.441], ["O", 0.7839, 0.432, 0.3274], ["O", 0.8645, 0.8525, 0.368], ["O", 0.3771, 0.4895, 0.7445], ["O", 0.3843, 0.6051, 0.5937], ["O", 0.4106, 0.0319, 0.7174], ["O", 0.0134, 0.1964, 0.4796], ["O", 0.0021, 0.6828, 0.7077], ["Hf", 0.3806, 0.1612, 0.4472], ["O", 0.3715, 0.7621, 0.6965], ["O", 0.2006, 0.5614, 0.7522], ["O", 0.1092, 0.4313, 0.3197], ["Hf", 0.8009, 0.8296, 0.2885], ["O", 0.1431, 0.8092, 0.5546], ["O", 0.8672, 0.3612, 0.6635], ["Zr", 0.5474, 0.8071, 0.5271], ["Hf", 0.7022, 0.0752, 0.3158], ["O", 0.984, 0.8597, 0.7893], ["Hf", 0.9861, 0.3485, 0.4844], ["O", 0.1686, 0.1694, 0.6704], ["O", 0.6483, 0.7875, 0.3436], ["O", 0.6782, 0.1984, 0.3641], ["Hf", 0.3641, 0.9297, 0.5241], ["O", 0.7167, 0.6336, 0.7486], ["O", 0.2493, 0.969, 0.478], ["Hf", 0.316, 0.2489, 0.312], ["O", 0.9617, 0.8619, 0.563], ["Hf", 0.8863, 0.1004, 0.5419], ["Hf", 0.5765, 0.5481, 0.4378], ["O", 0.897, 0.4459, 0.5019], ["O", 0.674, 0.4075, 0.7046], ["Zr", 0.7837, 0.4867, 0.6411], ["O", 0.4588, 0.1359, 0.5159], ["O", 0.7779, 0.9206, 0.5054], ["O", 0.972, 0.575, 0.605], ["O", 0.1661, 0.2814, 0.7819], ["Hf", 0.9945, 0.1354, 0.2921], ["O", 0.4773, 0.6064, 0.5], ["O", 0.6087, 0.1679, 0.6531], ["Hf", 0.1831, 0.7086, 0.721], ["Hf", 0.0332, 0.4301, 0.6216], ["Hf", 0.9337, 0.3928, 0.3352], ["O", 0.452, 0.0519, 0.4149], ["O", 0.6846, 0.3619, 0.5783], ["O", 0.877, 0.2254, 0.2963], ["Hf", 0.1471, 0.2132, 0.4298], ["Hf", 0.4105, 0.026, 0.3331], ["O", 0.0178, 0.1233, 0.3695], ["O", 0.0043, 0.7649, 0.3938], ["O", 0.0483, 0.9224, 0.6713], ["O", 0.7993, 0.9964, 0.2781], ["Zr", 0.4667, 0.9365, 0.6667], ["Hf", 0.2449, 0.2593, 0.5955], ["O", 0.4938, 0.3552, 0.4362], ["O", 0.4411, 0.405, 0.2781], ["O", 0.17, 0.2214, 0.2683], ["Zr", 0.8529, 0.6203, 0.3526], ["O", 0.2929, 0.6832, 0.3856], ["O", 0.2351, 0.1224, 0.3868], ["Hf", 0.5646, 0.5119, 0.71], ["O", 0.276, 0.3972, 0.5445], ["O", 0.1812, 0.4351, 0.4463], ["Hf", 0.6496, 0.1104, 0.4439], ["Zr", 0.7662, 0.8932, 0.4208], ["O", 0.5386, 0.6629, 0.681], ["O", 0.1626, 0.3881, 0.6464], ["Hf", 0.2571, 0.4993, 0.3647], ["Hf", 0.1224, 0.9903, 0.5226], ["O", 0.5158, 0.932, 0.3412], ["O", 0.6343, 0.536, 0.5211], ["Hf", 0.7897, 0.741, 0.5321], ["O", 0.2397, 0.0777, 0.5892], ["O", 0.0502, 0.1172, 0.5774], ["Hf", 0.7657, 0.1762, 0.6937], ["O", 0.7403, 0.0382, 0.3931], ["O", 0.9503, 0.2798, 0.5688], ["Zr", 0.1647, 0.9456, 0.8035], ["O", 0.6412, 0.9753, 0.6943], ["O", 0.225, 0.0184, 0.875], ["O", 0.3574, 0.7531, 0.5182], ["O", 0.3166, 0.8384, 0.2777], ["Hf", 0.5313, 0.5799, 0.3032], ["O", 0.8664, 0.707, 0.2865], ["O", 0.456, 0.5768, 0.3918], ["O", 0.6569, 0.2796, 0.4546], ["Hf", 0.6606, 0.8367, 0.6531], ["O", 0.6855, 0.2039, 0.7552], ["Hf", 0.4942, 0.5147, 0.5791], ["O", 0.1102, 0.5081, 0.541], ["O", 0.2085, 0.8185, 0.7849], ["O", 0.4129, 0.2088, 0.6624], ["Hf", 0.287, 0.2838, 0.7294], ["O", 0.9315, 0.3511, 0.4089], ["O", 0.2411, 0.1796, 0.4908], ["O", 0.213, 0.8504, 0.6638], ["O", 0.6402, 0.5441, 0.355], ["O", 0.4658, 0.334, 0.7538], ["O", 0.8458, 0.6815, 0.6416], ["O", 0.1264, 0.671, 0.4557], ["O", 0.1706, 0.5974, 0.6523], ["O", 0.2407, 0.0925, 0.75], ["O", 0.545, 0.8732, 0.6028], ["O", 0.3745, 0.4103, 0.6551], ["O", 0.2262, 0.9101, 0.3572], ["O", 0.7329, 0.7215, 0.4538], ["Hf", 0.9673, 0.0459, 0.6589], ["O", 0.0047, 0.9724, 0.2905], ["O", 0.9192, 0.1527, 0.7001], ["Hf", 0.7346, 0.4411, 0.5017], ["Hf", 0.483, 0.7666, 0.3709], ["Hf", 0.1504, 0.7284, 0.3815], ["H", 0.3103, 0.8525, 0.2391], ["H", 0.3576, 0.7881, 0.2782], ["H", 0.2264, 0.0198, 0.2634], ["H", 0.5716, 0.1588, 0.2478], ["H", 0.2011, 0.0397, 0.9084], ["H", 0.1606, 0.4973, 0.7793], ["H", 0.0774, 0.2271, 0.7772], ["H", 0.3614, 0.5151, 0.7792]]}, "definitions": "The barrier for holes is the channel's valence edge less the insulator's, and that for electrons is the insulator's conduction edge less the channel's. By our own rule, the glass's valence edge passes over one filled level for every 20 anions, which in oxides usually puts it 0.2 to 0.7 eV under the highest, and with nitrogen can put it further. Its conduction edge passes over up to as many empty levels that are spread over fewer than ten atoms.", "run_times": ["r²SCAN and HSE06 on the channel in our DFT code, 2 runs (3 to 12 atoms): 17 to 235 s each on 16 vCPUs (AMD EPYC, Intel Xeon).", "melt, quench and vibrations of the glass with PET-MAD, 6 runs (105 atoms): 1,433 to 2,146 s each on 4 vCPUs (AMD EPYC).", "r²SCAN relaxation of the glass in our DFT code, 6 runs (105 atoms): 159 to 619 s each on 16 vCPUs (AMD EPYC, Intel Xeon).", "levels of the glass in our DFT code, once with HSE06 and twice with dielectric-dependent PBE0, 6 runs (105 atoms): 418 to 557 s each on 16 vCPUs (AMD EPYC).", "melt and quench of the film with PET-MAD, 16 runs (147 atoms): 833 to 2,819 s each on 4 vCPUs (AMD EPYC, Intel Xeon).", "relaxation of the sheet on the film with PET-MAD and D3, 16 runs (183 atoms): 457 to 833 s each on 4 vCPUs (AMD EPYC).", "r²SCAN+rVV10 relaxation of the stack in our DFT code, 16 runs (183 atoms): 135 to 378 s each on 16 vCPUs (AMD EPYC, Intel Xeon)."]}